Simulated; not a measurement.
{"material": "amorphous SiO₂/largely crystalline HfO₂ with an oxide layer of 75% Li and 25% Sr", "family": "dipole layers between amorphous silica and largely crystalline hafnia", "design": {"dopant": "Sr", "codopant": "Li", "share": 75}, "added_cations_1e14_per_cm2": {"Li": 5.44, "Sr": 1.81}, "method": "Learned potentials made this structure. NEP89 quenched the two films, and PET-MAD relaxed them, and then, with every mass set to 25 u, melted the middle of the stack at 5000 K, held it at 3200 K for 4.5 ps, cooled it to 1400 K in 9 ps and then to 100 K, and relaxed it. r²SCAN at 500 eV (PAW, Γ point, dipole correction) then relaxed it for up to 12 steps, towards 0.12 eV/Å. Atoms tagged 0 stayed where the potentials put them, and those tagged 2 moved as one body. The undoped stacks' and crystalline oxides' values were calculated beforehand in the DFT code, with the same PAW files. A threshold shift is the vacuum step of a blank, which is the same stack with a layer of HfO₂, less this stack's.", "check_against_measurements": "This method missed its check: for six elements, differences between mean shifts were 0.32 V off, where 0.25 was allowed and predicting no change gives 0.44. That supports a large change's direction, and not its size. The other quantities are unchecked. No measured shift was compared for Li. Measured with Sr alone, in other stacks: the most negative of five caps of unknown dose (Kirsch et al., Applied Physics Letters, 2008), whose shifts were 0.25 to 0.6 V in size (Sivasubramani et al., VLSI Symposium 2007).", "limits": "There is no silicon channel, gate metal or fixed charge, and the layer was put at the interface by hand. The potentials have no explicit long-range electrostatics. PET-MAD's energies favour large dipoles more than r²SCAN's do, so it probably exaggerates differences between layers. The slab's free faces can set its gap. The melt's height is fixed by an assumed volume for each oxide, which the added thickness mostly repeats.", "note": "This is one small glass. Its step scatters from glass to glass by 0.6 to 1.2 V, depending on the layer, so only the mean of many is a prediction. A state's shares are as the DFT code divides it among the atoms, and another division would give other shares.", "zero_of_the_shifts": "The blank only adds HfO₂ to HfO₂, which should shift nothing, yet its vacuum step lies 0.26 ± 0.05 V from that of the stack with no layer, for an unknown cause. So the zero of these shifts is unsure by about that much, and those from the blank were mostly more negative than the measured ones.", "threshold_shift_of_all_cells_V": {"mean": -1.035, "standard_error": 0.076, "cells": 128, "mean_from_the_stack_with_no_layer": -0.77}, "r2SCAN": {"vacuum_step_hafnia_less_silica_eV": 0.875, "slab_gap_eV": 3.331, "highest_filled_state_shares": {"Si": 0.03, "O": 0.94, "Hf": 0.01, "Li": 0.02, "Sr": 0.0}, "lowest_empty_state_shares": {"Si": 0.26, "O": 0.67, "Hf": 0.0, "Li": 0.07, "Sr": 0.0}, "threshold_shift_V": -2.415, "largest_force_left_eV_per_angstrom": 0.094, "dopants": {"Li": {"effective_coordination_number": 3.04, "oxygen_bond_angstrom": 1.967, "share_of_its_oxygens_on_Si": 0.76, "share_of_its_oxygens_on_Hf": 0.35}, "Sr": {"effective_coordination_number": 5.78, "oxygen_bond_angstrom": 2.616, "share_of_its_oxygens_on_Si": 0.64, "share_of_its_oxygens_on_Hf": 0.73}}, "Si_O_Si_bridges": 41, "oxygens_on_one_Si": 15, "O_O_bonds": 0}, "structure_from_the_learned_potentials": {"cell_angstrom": [10.5, 10.5, 28.0], "elements": "Si O Si O O O O Si Si Si O Si Si O O O O O Si O O O Si Si O O Si O O Si Si O Si O O O O O Si O O Si O O O O O Si Si O O O O Si Si O O O O O O Si Si O O O O Si O Si O O O Hf Hf O Hf Hf O Hf Hf O O O O O O O O O Hf Hf Hf O O O O O O O Hf Hf Hf Hf O O O O Hf O O O Hf O O Hf O O O O O Hf O O O O O Hf O O O O Hf O Hf Hf Hf Hf O O O O O Hf O O Li O Sr Li Sr O Li O Li Li Li", "tags": "1111100100001101100111010101011000010011100001010010110000011100101110112221112112112111112221111212111212121111121222121121221211121111121112211111111111111", "positions_angstrom": [[6.144, 6.919, 9.45], [2.702, 0.716, 12.973], [1.708, 4.717, 10.705], [1.928, 8.726, 13.816], [7.666, 10.478, 10.258], [4.228, 0.771, 6.039], [3.615, 0.023, 8.393], [9.81, 6.502, 10.122], [8.544, 1.323, 6.155], [1.654, 8.799, 6.659], [7.317, 7.693, 6.136], [6.32, 3.353, 6.191], [10.045, 2.541, 12.874], [7.303, 3.256, 10.003], [10.498, 6.438, 8.58], [1.589, 10.02, 16.294], [9.19, 7.994, 10.619], [3.289, 8.769, 6.49], [4.272, 9.977, 7.008], [6.6, 8.277, 10.114], [10.35, 1.214, 11.975], [4.626, 2.855, 12.859], [1.027, 1.058, 5.87], [5.849, 2.862, 9.298], [3.034, 5.487, 8.056], [5.273, 1.624, 10.142], [7.544, 6.204, 6.779], [0.506, 5.833, 11.007], [8.376, 9.32, 8.019], [2.536, 9.657, 12.566], [8.059, 4.198, 11.154], [3.107, 3.1, 7.165], [0.102, 6.146, 7.0], [7.594, 2.522, 5.606], [7.888, 10.376, 5.739], [8.508, 5.562, 10.396], [9.104, 5.886, 6.472], [1.35, 9.315, 8.201], [2.322, 8.834, 15.401], [10.03, 0.122, 9.619], [5.484, 5.942, 10.535], [2.081, 4.222, 7.7], [1.308, 1.248, 7.476], [0.946, 4.78, 6.693], [2.177, 1.953, 5.092], [2.167, 3.618, 11.764], [8.712, 1.345, 7.799], [7.81, 8.91, 11.006], [7.343, 9.203, 6.739], [6.665, 4.953, 6.198], [3.842, 9.381, 15.394], [1.139, 9.95, 5.612], [3.802, 9.063, 11.803], [4.126, 5.568, 9.429], [8.544, 0.18, 8.923], [5.803, 9.532, 7.131], [6.145, 2.661, 7.669], [0.892, 7.412, 6.351], [7.179, 6.339, 8.357], [9.458, 3.55, 11.703], [1.467, 3.952, 9.214], [0.53, 0.305, 10.88], [2.012, 0.276, 8.587], [4.918, 3.121, 5.354], [4.738, 7.001, 8.598], [10.025, 1.533, 5.51], [1.882, 0.845, 10.075], [9.165, 6.661, 15.317], [4.663, 3.993, 9.331], [3.613, 2.255, 5.865], [2.988, 5.769, 10.572], [7.407, 9.271, 12.478], [1.936, 9.646, 21.059], [8.942, 7.974, 22.189], [0.202, 5.538, 20.581], [0.302, 6.083, 18.558], [8.921, 2.702, 20.109], [8.347, 2.618, 15.706], [8.951, 4.548, 21.087], [3.731, 3.274, 16.944], [5.321, 7.819, 18.359], [7.192, 6.73, 22.317], [7.023, 4.24, 12.367], [7.201, 3.579, 19.641], [5.44, 1.582, 21.764], [2.009, 4.18, 17.172], [7.276, 1.142, 19.737], [3.674, 6.384, 18.698], [5.549, 9.607, 17.141], [5.153, 1.598, 17.914], [3.683, 0.247, 21.596], [7.184, 0.246, 21.608], [5.439, 7.983, 22.183], [2.178, 1.512, 18.036], [3.435, 1.681, 15.637], [3.656, 3.641, 19.404], [2.163, 7.427, 16.202], [3.694, 9.169, 22.899], [10.17, 5.388, 15.628], [8.942, 1.578, 21.78], [0.393, 0.454, 17.695], [2.808, 2.555, 13.823], [3.758, 0.139, 17.068], [3.702, 5.541, 20.58], [3.436, 8.975, 18.334], [1.941, 1.582, 21.762], [8.938, 7.372, 16.813], [1.931, 7.076, 20.383], [6.844, 5.31, 16.872], [3.711, 1.228, 19.929], [8.976, 10.208, 17.818], [7.112, 8.857, 18.863], [2.02, 2.515, 19.919], [5.452, 4.555, 21.076], [6.678, 3.72, 15.244], [0.181, 0.244, 21.606], [5.432, 7.075, 20.377], [3.692, 6.728, 22.32], [5.534, 6.92, 16.636], [0.188, 9.164, 22.908], [5.31, 4.276, 17.473], [6.975, 0.239, 17.89], [7.181, 9.167, 22.908], [4.868, 6.295, 13.662], [1.951, 4.552, 21.078], [0.192, 6.724, 22.326], [7.125, 6.216, 18.681], [7.207, 5.539, 20.579], [0.143, 3.618, 19.404], [7.383, 1.043, 16.119], [8.474, 4.045, 17.244], [5.441, 9.647, 21.047], [5.541, 4.462, 13.759], [0.483, 8.897, 18.571], [0.082, 4.394, 17.283], [9.017, 8.199, 18.546], [5.38, 2.623, 19.919], [1.938, 7.978, 22.188], [3.745, 4.132, 15.005], [10.148, 2.17, 16.8], [0.112, 1.127, 19.725], [8.945, 7.071, 20.381], [8.936, 9.642, 21.062], [1.994, 7.511, 18.289], [9.592, 7.679, 14.214], [7.621, 6.121, 15.081], [4.452, 10.294, 10.389], [1.112, 9.49, 11.632], [6.172, 8.17, 14.596], [3.805, 2.733, 11.076], [6.722, 1.393, 12.279], [0.774, 2.866, 13.847], [4.204, 7.026, 11.997], [8.736, 2.171, 13.771], [3.799, 6.864, 7.059], [3.574, 6.095, 15.329], [0.195, 8.238, 13.015]]}, "structure_after_r2SCAN": {"cell_angstrom": [10.5, 10.5, 28.0], "elements": "Si O Si O O O O Si Si Si O Si Si O O O O O Si O O O Si Si O O Si O O Si Si O Si O O O O O Si O O Si O O O O O Si Si O O O O Si Si O O O O O O Si Si O O O O Si O Si O O O Hf Hf O Hf Hf O Hf Hf O O O O O O O O O Hf Hf Hf O O O O O O O Hf Hf Hf Hf O O O O Hf O O O Hf O O Hf O O O O O Hf O O O O O Hf O O O O Hf O Hf Hf Hf Hf O O O O O Hf O O Li O Sr Li Sr O Li O Li Li Li", "tags": "1111100100001101100111010101011000010011100001010010110000011100101110112221112112112111112221111212111212121111121222121121221211121111121112211111111111111", "positions_angstrom": [[6.128, 6.926, 9.43], [2.58, 0.62, 12.8], [1.682, 4.726, 10.674], [1.738, 8.535, 13.501], [7.692, 10.473, 10.273], [4.228, 0.771, 6.039], [3.615, 0.023, 8.393], [9.785, 6.49, 10.111], [8.544, 1.323, 6.155], [1.654, 8.799, 6.659], [7.317, 7.693, 6.136], [6.32, 3.353, 6.191], [9.968, 2.456, 12.782], [7.33, 3.241, 9.876], [10.498, 6.438, 8.58], [1.275, 9.789, 15.937], [9.149, 7.972, 10.613], [3.289, 8.769, 6.49], [4.272, 9.977, 7.008], [6.577, 8.301, 10.058], [10.293, 1.102, 11.935], [4.565, 2.829, 12.686], [1.027, 1.058, 5.87], [5.85, 2.843, 9.284], [3.034, 5.487, 8.056], [5.28, 1.582, 10.089], [7.544, 6.204, 6.779], [0.498, 5.855, 11.0], [8.376, 9.32, 8.019], [2.448, 9.562, 12.381], [8.066, 4.127, 11.062], [3.107, 3.1, 7.165], [0.102, 6.146, 7.0], [7.594, 2.522, 5.606], [7.888, 10.376, 5.739], [8.515, 5.516, 10.342], [9.104, 5.886, 6.472], [1.35, 9.315, 8.201], [2.076, 8.631, 15.094], [10.044, 0.132, 9.536], [5.474, 5.938, 10.506], [2.081, 4.222, 7.7], [1.308, 1.248, 7.476], [0.946, 4.78, 6.693], [2.177, 1.953, 5.092], [2.136, 3.605, 11.704], [8.712, 1.345, 7.799], [7.772, 8.9, 10.999], [7.343, 9.203, 6.739], [6.665, 4.953, 6.198], [3.566, 9.241, 15.092], [1.139, 9.95, 5.612], [3.766, 9.003, 11.673], [4.132, 5.554, 9.416], [8.544, 0.18, 8.923], [5.803, 9.532, 7.131], [6.145, 2.661, 7.669], [0.892, 7.412, 6.351], [7.179, 6.339, 8.357], [9.463, 3.474, 11.587], [1.44, 3.959, 9.192], [0.522, 0.299, 10.802], [2.012, 0.276, 8.587], [4.918, 3.121, 5.354], [4.732, 6.993, 8.569], [10.025, 1.533, 5.51], [1.863, 0.922, 10.038], [8.754, 6.256, 14.819], [4.648, 3.968, 9.338], [3.613, 2.255, 5.865], [2.969, 5.766, 10.537], [7.291, 9.23, 12.457], [1.616, 9.405, 20.676], [8.622, 7.734, 21.807], [-0.118, 5.297, 20.198], [-0.072, 5.836, 18.143], [8.598, 2.465, 19.722], [8.049, 2.362, 15.505], [8.631, 4.308, 20.704], [3.545, 3.172, 16.691], [4.932, 7.626, 18.02], [6.872, 6.489, 21.934], [6.99, 4.154, 12.23], [6.872, 3.331, 19.367], [5.12, 1.341, 21.381], [1.711, 3.923, 16.829], [6.977, 0.896, 19.34], [3.34, 6.131, 18.309], [5.194, 9.4, 16.85], [4.864, 1.425, 17.565], [3.363, 0.006, 21.214], [6.864, 0.005, 21.225], [5.119, 7.742, 21.8], [1.814, 1.2, 17.708], [3.238, 1.573, 15.398], [3.314, 3.384, 19.016], [1.916, 7.2, 15.841], [3.374, 8.928, 22.517], [9.617, 4.916, 15.262], [8.622, 1.338, 21.397], [0.041, 0.13, 17.362], [2.73, 2.512, 13.619], [3.426, 0.002, 16.796], [3.382, 5.3, 20.197], [3.073, 8.731, 17.981], [1.621, 1.342, 21.379], [8.502, 7.078, 16.259], [1.611, 6.835, 20.0], [6.606, 5.073, 16.593], [3.399, 0.955, 19.527], [8.636, 9.849, 17.354], [6.79, 8.586, 18.483], [1.688, 2.249, 19.541], [5.132, 4.314, 20.694], [6.406, 3.467, 15.064], [-0.139, 0.004, 21.224], [5.112, 6.834, 19.994], [3.372, 6.487, 21.937], [5.245, 6.669, 16.34], [-0.132, 8.924, 22.525], [5.146, 4.086, 17.378], [6.69, -0.032, 17.531], [6.861, 8.926, 22.525], [4.624, 6.25, 13.436], [1.631, 4.312, 20.695], [-0.128, 6.483, 21.944], [7.014, 6.015, 18.317], [6.887, 5.298, 20.196], [-0.148, 3.369, 19.04], [7.052, 0.744, 15.712], [8.157, 3.703, 17.108], [5.121, 9.406, 20.665], [5.484, 4.494, 13.56], [0.108, 8.584, 18.169], [-0.212, 4.078, 16.953], [8.631, 7.811, 18.087], [5.068, 2.397, 19.55], [1.618, 7.737, 21.805], [3.636, 4.073, 14.823], [9.825, 1.884, 16.519], [-0.235, 0.859, 19.344], [8.625, 6.83, 19.999], [8.616, 9.401, 20.679], [1.648, 7.255, 17.922], [9.326, 7.105, 13.643], [7.15, 5.815, 14.599], [4.504, 10.232, 10.319], [1.103, 9.409, 11.364], [5.902, 8.11, 14.416], [3.772, 2.701, 10.928], [6.557, 1.292, 12.352], [0.703, 2.79, 13.73], [4.001, 7.02, 11.866], [8.616, 2.08, 13.599], [3.782, 6.858, 7.047], [3.459, 6.026, 15.089], [0.084, 7.879, 12.696]]}, "run_times": ["melt and quench of 2 cells with the learned potential PET-MAD, 64 runs (157 atoms): 3,216 to 5,076 s each on 4 vCPUs (AMD EPYC).", "r²SCAN relaxation, 128 runs (157 atoms): 80 to 782 s each on 16 vCPUs (AMD EPYC, Intel Xeon).", "HSE06 single point, 4 runs (157 atoms): 375 to 654 s each on 16 vCPUs (AMD EPYC)."]}